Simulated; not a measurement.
{"formula": "NiO2", "space_group": "P6_3mc", "property": "Bader charges", "method": {"name": "r²SCAN+U+rVV10 (U = 2.4 eV on Ni), with Bader's analysis of the density", "program": "our DFT code", "known_error": "In our tests on over 100 crystals, our DFT code's and VASP's mean charges of an element differed by 0.01 e in the median, and by about 0.3 e at most, in perchlorates, where our DFT code's match a calculation with all the electrons."}, "notes": ["A Bader charge is not an oxidation state: in a salt it's usually smaller, and in an alloy it also counts how the atoms share the space.", "Our own script averages the atoms' charges, and gives any maximum of the density on a bond between two like atoms of a non-metal or metalloid to those atoms.", "The remaining notes are on the crystal's structure and ground state.", "In a compound of low-spin Fe, Co or Ni without moments, the gap in r²SCAN+U+rVV10 can be too wide as well as too narrow."], "values": {"mean_charges_e": {"Ni": 1.54, "O": -0.77}, "mean_basin_volumes_Å3": {"Ni": 6.7, "O": 11.1}}, "structure": {"cell": {"a": 2.77, "c": 8.703}, "sites": [["Ni", "2b", "1/3", "2/3", 0], ["O", "2a", 0, 0, 0.1085], ["O", "2b", "1/3", "2/3", 0.3916]], "relaxed_in": "r²SCAN+U+rVV10 (U = 2.4 eV on Ni)", "starting_structure": "a calculated one from the Alexandria database"}, "ground_state": {"method": "r²SCAN+U+rVV10", "program": "our DFT code", "energy_above_hull_meV_per_atom": 155, "magnetic_order": "none"}, "run_times": {"this_property": ["Our DFT code, r²SCAN+U+rVV10 single point with Bader charges (6 atoms, 845 k-points): 14 s on 4 vCPUs (AMD EPYC)."]}}